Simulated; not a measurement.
{"formula": "MgAl2TeSe3", "space_group": "P1", "property": "relaxed structure and formation energy", "method": {"name": "r²SCAN+rVV10", "program": "dft", "known_error": "On compounds with a large volume per atom in our tests, it missed measured formation enthalpies by 0.06 eV per atom and volumes by 1.7% on average. Its competing phases and elements may have used one too. Put on one zero, their energies agreed within 0.13 meV per atom in nine of ten, but about one magnetic run in fifty ended in another state."}, "notes": ["A learned potential took the relaxation's first steps, and DFT finished it. No distortion of lower symmetry was looked for, except any that an order of spins or orbitals brings, so the crystal may be unstable against one.", "The values with spin–orbit coupling rest on a further run, with no atom moved. All the others leave it out.", "The hull is built from a list of measured and predicted phases of these elements, in the same method. Most of those were relaxed by a learned potential and then loosely by DFT, which in a few left the potential's cell as it was.", "A label such as Al1 counts that element's sites, in the structure's order.", "The formation energy is relative to hcp Mg, fcc Al, trigonal Te and trigonal Se.", "Our list of phases has no other structure of this formula, so none was compared.", "The gap in r²SCAN+rVV10 is typically 20 to 30% too narrow, by our tests."], "structure": {"cell": {"a": 5.813, "b": 5.918, "c": 6.777, "alpha": 114.17, "beta": 114.57, "gamma": 91.13}, "sites": [["Mg", "1a", 0, 0, 0], ["Al", "1a", 0.2155, 0.739, 0.4786], ["Al", "1a", 0.4734, 0.5148, 0.9916], ["Te", "1a", 0.5923, 0.1392, 0.7078], ["Se", "1a", 0.1052, 0.6082, 0.7261], ["Se", "1a", 0.372, 0.4054, 0.2553], ["Se", "1a", 0.8476, 0.8663, 0.2523]], "relaxed_in": "r²SCAN+rVV10", "before_relaxation": {"source": "a calculated one from the Open Quantum Materials Database", "space_group": "P1", "cell": {"a": 5.893, "b": 5.973, "c": 6.844, "alpha": 113.94, "beta": 114.42, "gamma": 91.41}, "sites": [["Mg", "1a", 0, 0, 0], ["Al", "1a", 0.2181, 0.7396, 0.4809], ["Al", "1a", 0.477, 0.5167, 0.9957], ["Te", "1a", 0.5941, 0.1412, 0.7109], ["Se", "1a", 0.1093, 0.61, 0.7308], ["Se", "1a", 0.3727, 0.4055, 0.2581], ["Se", "1a", 0.8513, 0.8681, 0.2567]]}}, "values": {"formation_energy_eV_per_atom": -1.024, "energy_above_hull_meV_per_atom": 11, "cohesive_energy_eV_per_atom": 3.87, "band_gap_eV": 2.75, "gap_is_direct": false, "least_direct_gap_eV": 2.85, "density_g_per_cm3": 3.9, "volume_Å3_per_atom": 26.9, "magnetic_order": "none", "formation_energy_with_spin_orbit_eV_per_atom": -1.02, "band_gap_with_spin_orbit_eV": 2.72, "least_direct_gap_with_spin_orbit_eV": 2.74, "dimensions_of_bonding": 3, "is_polar": true, "nearest_neighbours_Å": {"Al–Se": 2.4, "Mg–Se": 2.58, "Al–Te": 2.6}, "neighbours": {"Mg": "3 Se (2 at 2.58 and 1 at 2.59 Å) and 1 Te at 2.78 Å [MgSe₃Te tetrahedron, angles 103 to 115°]", "Al1 and Al2": "3 Se at 2.40 to 2.41 Å and 1 Te at 2.60 Å [AlSe₃Te tetrahedron, angles 103 to 118°]", "Te": "2 Al at 2.60 Å and 1 Mg at 2.78 Å", "Se1, Se2 and Se3": "2 Al at 2.40 to 2.41 Å and 1 Mg at 2.58 to 2.59 Å"}, "shortest_distances_of_other_pairs_Å": {"Mg–Al": 3.91, "Al–Al": 3.94}, "lowest_mixture_of_other_formulas": [{"formula": "MgAl2Se4", "space_group": "I-4", "share_of_atoms": 0.75, "formation_energy_eV_per_atom": -1.151, "structure_is_by_analogy": true}, {"formula": "MgAl2Te4", "space_group": "I-4", "share_of_atoms": 0.25, "formation_energy_eV_per_atom": -0.688, "structure_is_by_analogy": true}], "energy_above_that_mixture_meV_per_atom": 11}, "notes_on_the_results": {"notes": ["Through its 1 Te and 3 Se, Mg shares corners with 8 Al. Through its 1 Te and 3 Se, each Al shares corners with 4 Mg and 4 Al (Al–Se/Te–Al 108 to 111°).", "No moments survive from a start with parallel spins.", "The band gap is indirect, from the zone-boundary point k = (0.5, −0.5, 0) to Γ. The least direct gap lies at Γ. Here k is in the reciprocal axes of the conventional cell."]}, "run_times": {"relaxation_and_ground_state": ["The learned potential PET-MAD, first guess at the structure, which DFT may not use (7 atoms): 13 s on 4 vCPUs (AMD EPYC).", "r²SCAN+rVV10 single point, 2 runs (7 atoms): 9 s (36 k-points) and 29 s (4×4×4 k-mesh, spin-polarised) on 4 vCPUs (AMD EPYC).", "r²SCAN+rVV10 single point (7 atoms, 252 k-points): 13 s on 16 vCPUs (AMD EPYC).", "r²SCAN+rVV10 relaxation (7 atoms, 4×4×4 k-mesh, 5 steps): 10 s on 16 vCPUs (AMD EPYC).", "r²SCAN+rVV10 single point with band energies (7 atoms, 4×4×4 k-mesh, bands at 197 k-points): 25 s on 16 vCPUs (AMD EPYC).", "r²SCAN+rVV10 single point with band energies (7 atoms, 4×4×4 k-mesh, bands at 44 k-points): 17 s on 4 vCPUs (AMD EPYC).", "r²SCAN+rVV10+SOC single point with band energies (7 atoms, 36 k-points, bands at 13 k-points): 18 s on 16 vCPUs (AMD EPYC).", "Together these used 22 vCPU-minutes."]}}